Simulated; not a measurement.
{"formula": "Na6CrCl8", "space_group": "I4/mmm", "property": "magnetocrystalline anisotropy and orbital moments", "method": {"name": "r²SCAN with spin–orbit coupling, in the projected form, by second variation", "program": "dft", "known_error": "Our tests hardly cover such a crystal, and so don't give its error. r²SCAN has no unique form for spins that can tilt. On 60 random magnets with small cells, in the DFT code but with older PAW data and coarser k-meshes, the spin–orbit part in its multicollinear form, which we trust less, differed from the projected form's by a median of 21%, and had the other sign for 6. In the projected form, second variation came within 10% of self-consistent runs for 56 of the 58 of those that had both."}, "notes": ["These values belong to the calculated collinear order, which may well not be the real one, and another order would have others.", "None of the insulators with first-row d³ or high-spin d⁵ ions that we set against measurement had a measured anisotropy over 0.3 meV per magnetic atom. Where the calculated one was larger, PBE and r²SCAN have differed by as much as a factor of two or three.", "The remaining notes are on the crystal's structure and ground state.", "In our tests on five chlorides and bromides, the gap in r²SCAN with a U was up to 1.5 eV too narrow.", "r²SCAN+U can choose the wrong magnetic order, or give one to a crystal that really has none.", "With a U, an order of the d orbitals can distort a crystal far more than it really does."], "caution": "Some of these results are doubtful; see the notes after them.", "values": {"anisotropy_constant_MJ_per_m3": 0.17, "anisotropy_energy_meV_per_magnetic_atom": 0.37, "easy_axis": "c", "direction_is_clear_of_the_known_error": null, "spin_magnetisation_T": 0.13, "orbital_moments_μB": {"spins along c": {"Cr": -0.029}, "spins along a": {"Cr": -0.008}}}, "structure": {"cell": {"a": 7.851, "c": 11.262}, "sites": [["Na", "4c", 0, 0.5, 0], ["Na", "8f", 0.25, 0.25, 0.25], ["Cr", "2a", 0, 0, 0], ["Cl", "4d", 0, 0.5, 0.25], ["Cl", "4e", 0, 0, 0.2486], ["Cl", "8h", 0.2201, 0.2201, 0]], "relaxed_in": "r²SCAN+U (U = 1 eV on Cr)", "starting_structure": "a calculated one, made by putting other elements into a structure from the Materials Project or the Crystallography Open Database and relaxing it with the learned potential PET-OMat"}, "ground_state": {"method": "r²SCAN+U", "program": "dft", "energy_above_hull_meV_per_atom": 2, "magnetic_order": "ferromagnetic", "kind_of_order_is_decided_in_this_method": false}, "notes_on_the_results": {"notes": ["These values may be far off, even in sign, since it is an insulator whose Cr has 4 of one spin's d orbitals, and none of the other's, over 80% full.", "Spin–orbit coupling is added to the collinear state by second variation. In r²SCAN the spin moments within atomic spheres are Cr 3.48 μB. This calculation leaves out the U, so its moments and gap differ from the ground state's. Without spin–orbit coupling, and on a rough k-mesh, the gap is about 1.1 eV.", "The easy axis comes out as c. Spins at right angles to it, along a, cost 0.367 meV per magnetic atom more, so K = 0.169 MJ/m³.", "In meV per magnetic atom, the energy along a less that along c is made of +0.365 from spin–orbit coupling in second variation and +0.001 from the dipolar fields between the atoms (without a sample's shape). Half the change in each element's spin–orbit energy is Na +0.000, Cr +0.406, Cl −0.039. That splits what two elements cause together equally between them, and would add up to the first part if second order were exact.", "Orbital moments are means over a site's atoms, projected on orthogonalised (Löwdin) atomic orbitals, in second variation, and positive where parallel to the atom's spin.", "The anisotropy field 2|K|/M would be 3.17 T and the hardness 3.43, but no field, magnetic hardness or energy product is given as a value where μ₀M is under 0.2 T.", "The dipolar part is summed over the spin density of the run without spin–orbit coupling. It leaves out each atom's field on itself, taking an atom to be all the points that lie nearest to it. With touching spheres as the atoms, it would be +0.008 meV per magnetic atom, in place of +0.001.", "In its projected form, r²SCAN sees the spin density only along the direction that is being tested, so a tilt of the spins away from that direction has no exchange field.", "The finest k-mesh has 216 points, with a smearing of 0.05 eV. The directions are compared by their free energies at that smearing. The PAW data and the cutoff, of 528 eV, are the defaults of the DFT code.", "The anisotropy is for 0 K, and includes the dipolar energy. We haven't tested the orbital moments against measurements. The anisotropy belongs to the distorted crystal, and can be quite different in space group Fm-3m, with which the relaxation began.", "The remaining notes are on the crystal's structure and ground state.", "The crystal's relaxation began in space group Fm-3m with 15 atoms in the primitive cell, and didn't keep that symmetry.", "The magnetic order is undecided, since the lowest states are too close to rank with confidence. The spins lie 7.9 Å or more apart and hardly couple, so they would be paramagnetic at all but the lowest temperatures.", "The gap depends on the order: in r²SCAN+U and on the same k-points, another state, with opposed spins and no net moment, has a gap that is 0.13 eV wider."]}, "run_times": {"this_property": ["r²SCAN single point (15 atoms, 3×3×3 k-mesh, spin-polarised): 12 s on 4 vCPUs (Intel Xeon).", "NumPy and SciPy, dipolar sum over the spin density: 16 s on 4 vCPUs (Intel Xeon).", "r²SCAN single point with force-theorem magnetic anisotropy, continued from the converged state (15 atoms, 3×3×3 k-mesh, 6×6×6 k-mesh for the non-self-consistent bands, spin-polarised): 90 s on 4 vCPUs (Intel Xeon).", "Together these used 7.9 vCPU-minutes."]}}